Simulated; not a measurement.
{"formula": "C3H11IN2", "space_group": "P2_1/c", "property": "orbital make-up of the electronic states", "method": {"name": "r²SCAN+rVV10, with Löwdin's projections of the states", "program": "our DFT code", "known_error": "In our tests on 61 crystals, our DFT code and VASP agreed within 0.05 eV on a centre and 1 point on a share nine times in ten, but another choice of orbitals often changes a share by 10 to 60% of itself, and typically moves a centre by 0.1 eV, or by 0.3 for an early metal's d and 0.7 for a metal's p."}, "notes": ["Our DFT code projects the states on free atoms' orbitals, made orthogonal by Löwdin's method, and our own script averages over energy, so counts and shares are approximate.", "A shell's centre is the mean energy of the middle 80% of its filled states, over all its element's atoms, and its marks are the means around their 10% and 90% points. Its count includes its share of the bonds, so a formally empty shell has one too.", "Energies are from the valence-band top, and states are counted down to −12 eV. A shell may have gaps between its marks, so its centre is a mean and needn't be a level. Weight in a distant band can pull a mark far out, and the centre too.", "The shares of the highest filled and the lowest empty state are means over any states that are degenerate with them. Those within 0.3 eV can differ, since a flatter band nearby can outweigh that state.", "These states are calculated without spin–orbit coupling, which would split I 5p.", "The remaining notes are on the crystal's structure and ground state.", "In a crystal of molecules, the gap in r²SCAN+rVV10 was typically 35 to 45% narrower than by G₀W₀ in our tests.", "With spin–orbit coupling a gap in r²SCAN+rVV10 is usually too narrow, so it needn't be nearer the real one than the gap without."], "caution": "Some of these results are doubtful; see the notes after them.", "structure": {"cell": {"a": 4.805, "b": 10.116, "c": 14.264, "beta": 104.49}, "sites": [["C", "4e", 0.0075, 0.1768, 0.1527], ["C", "4e", 0.1681, 0.2012, 0.6339], ["C", "4e", 0.1679, 0.0518, 0.1393], ["H", "4e", 0.02, 0.6796, 0.2733], ["H", "4e", 0.0268, 0.5704, 0.7861], ["H", "4e", 0.1064, -0.003, 0.6265], ["H", "4e", 0.1176, 0.6485, 0.6489], ["H", "4e", 0.1846, 0.0695, 0.8747], ["H", "4e", 0.1952, 0.5824, 0.9087], ["H", "4e", 0.1894, 0.0467, 0.0644], ["H", "4e", 0.2064, 0.6758, 0.3977], ["H", "4e", 0.2076, 0.2033, 0.5618], ["H", "4e", 0.3737, 0.1926, 0.688], ["H", "4e", 0.3853, 0.0551, 0.1871], ["N", "4e", 0, 0.5803, 0.8586], ["N", "4e", 0.0222, 0.5645, 0.6659], ["I", "4e", 0.4599, 0.6747, 0.0943]], "relaxed_in": "r²SCAN+rVV10", "starting_structure": "a measured one from the Crystallography Open Database"}, "values": {"filled_shells": {"C 2p": {"electrons_per_atom": 3.0, "centre_eV": -5.27, "lower_mark_eV": -9.0, "upper_mark_eV": -3.2}, "H 1s": {"electrons_per_atom": 0.6, "centre_eV": -6.11, "lower_mark_eV": -10.7, "upper_mark_eV": -2.8}, "N 2p": {"electrons_per_atom": 4.1, "centre_eV": -6.25, "lower_mark_eV": -9.6, "upper_mark_eV": -1.2}, "I 5p": {"electrons_per_atom": 5.7, "centre_eV": -0.39, "lower_mark_eV": -0.8, "upper_mark_eV": -0.1}}, "shares_within_0.3_eV_of_the_valence_band_top_percent": {"I 5p": 92, "N 2p": 4, "C 2p": 2, "H 1s": 1, "the rest": 1}, "shares_within_0.3_eV_of_the_conduction_band_bottom_percent": {"H 1s": 41, "C 2p": 11, "N 2p": 4, "I 5p": 1, "the rest": 43}, "shares_of_the_highest_filled_state_percent": {"I 5p": 94, "N 2p": 4, "H 1s": 1, "C 2p": 1, "the rest": 1}, "shares_of_the_lowest_empty_state_percent": {"H 1s": 40, "C 2p": 12, "N 2p": 4, "I 5p": 1, "the rest": 43}}, "ground_state": {"method": "r²SCAN+rVV10", "program": "our DFT code", "energy_above_hull_meV_per_atom": 58, "magnetic_order": "none"}, "notes_on_the_results": {"notes": ["What a shell has below the lowest energy that is counted, as in the 2s bands of N, O and F, is left out, so its count can be short. That limit may run through a band here, so the marks and centres of H 1s may depend on it.", "The rest of the states lies in shells that aren't named, such as most elements' outer s, or in no orbital, as between the atoms. At the conduction-band bottom it is so large that the named shells are a poor description.", "The remaining notes are on the crystal's structure and ground state.", "Its volume ends 6% smaller than in the measured structure from which it began. The calculation leaves out thermal and zero-point expansion."]}, "run_times": {"this_property": ["Our DFT code, r²SCAN+rVV10 single point with density of states (68 atoms, 54 k-points, 288-point k-mesh for the density of states): 87 s on 16 vCPUs (AMD EPYC)."]}}